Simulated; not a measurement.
{"series": "α-In₂Se₃ (fourfold side down) on α-In₂Se₃ (fourfold side up), antiparallel", "what_changes": "the density of added electrons", "about": "These values are gathered from the members' own records, and the series may have further members that aren't given here. A pair of members is compared in the methods that have both. The methods disagree on it if two put it in opposite orders, each by more than any stated margin, and it's otherwise too close to tell if one is within that margin. Signs are counted likewise. A percentage is null where the mean size is within the margin. Agreement between methods doesn't show that they're right.", "quantities": [{"quantity": "the potential's step in the first hollow (AcBbA BcCaB), in mV", "methods_and_checks": ["Plane-wave PAW DFT in VASP, for free-standing layers with static nuclei, each in its method's own structure. Each layer's type of structure is assumed, and it may never have been made in that form. A stacking's letters are its planes' sites from the bottom, with capitals for the anions and a space between layers. A step is the electrostatic potential in the vacuum above less that below. With carriers, r²SCAN+rVV10's steps are 38% off those measured in bilayers over one gate, and mostly too high. The atoms are held."], "members": [{"member": "−3×10¹³ electrons/cm²", "r²SCAN+rVV10": 0.7, "LDA": -0.6}, {"member": "−1×10¹³ electrons/cm²", "r²SCAN+rVV10": 0.7, "LDA": -3.2}, {"member": "−0.3×10¹³ electrons/cm²", "LDA": -7.6}, {"member": "0×10¹³ electrons/cm²", "r²SCAN+rVV10": -0.5, "LDA": -13.9}, {"member": "+0.3×10¹³ electrons/cm²", "r²SCAN+rVV10": -1.7, "LDA": -15.1}, {"member": "+1×10¹³ electrons/cm²", "r²SCAN+rVV10": -4.2, "LDA": -17.8}, {"member": "+3×10¹³ electrons/cm²", "r²SCAN+rVV10": -9.7, "LDA": -23.5}]}, {"quantity": "the energy of the bridge over the first hollow (AcBbA BcCaB), in meV per cell"}]}